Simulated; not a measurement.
{"formula": "Tl2VCl5", "space_group": "P4/mmm", "property": "electric field gradients and quadrupole couplings", "method": {"name": "r²SCAN+U+rVV10 (U = 1 eV on V)", "program": "dft", "known_error": "In our tests on 74 crystals, none a known magnet or with a U, 83 quadrupole couplings lay typically 10% from the measured ones, but small ones can be far off, and in four salts with nearly degenerate d orbitals Fe's Mössbauer splittings were mostly 1.6 to 3 times too large."}, "notes": ["The gradients are for atoms at rest. Vzz is the tensor's principal value of largest size. A coupling is the size of eQVzz/h, for the isotope's tabulated quadrupole moment Q (Stone, IAEA, INDC(NDS)-0833, 2021). A site's number counts its element's sites in the structure's order.", "Spin–orbit coupling is left out, which can move the gradients at and beside Tl. In our tests it moved some heavy elements' by next to nothing, and Bi's in Bi₂Se₃ by over half.", "We haven't compared a gradient at Tl with measurement, so the known error doesn't cover it.", "The gradients are those of the magnetic state, whose order, uneven filling of the orbitals or slight distortion can give a site a gradient or an asymmetry that the structure's symmetry forbids. Where it makes a site's atoms differ, the largest is given. An NQR line leaves out the hyperfine field of that order, which would split it.", "The remaining notes are on the crystal's structure and ground state.", "In our tests on five chlorides and bromides, the gap in r²SCAN with a U was up to 1.5 eV too narrow.", "r²SCAN+U+rVV10 can choose the wrong magnetic order, or give one to a crystal that really has none."], "caution": "The crystal's structure or ground state is in some doubt; see the notes after the results.", "values": {"sites": {"Tl": {"Vzz_1e21_V_per_m2": 4.74, "asymmetry": 0.43}, "V": {"Vzz_1e21_V_per_m2": -5.93, "asymmetry": 0.0, "isotope": "51V", "quadrupole_coupling_size_MHz": 7.46, "highest_NQR_line_MHz": 1.6}, "Cl1": {"Vzz_1e21_V_per_m2": 12.3, "asymmetry": 0.0, "Vzz_axis": "along c (towards a neighbouring V)", "isotope": "35Cl", "quadrupole_coupling_size_MHz": 24.3, "highest_NQR_line_MHz": 12.1}, "Cl2": {"Vzz_1e21_V_per_m2": 6.9, "asymmetry": 0.11, "Vzz_axis": "at right angles to c (towards a neighbouring V)", "isotope": "35Cl", "quadrupole_coupling_size_MHz": 13.6, "highest_NQR_line_MHz": 6.83}}}, "structure": {"cell": {"a": 6.849, "c": 4.787}, "sites": [["Tl", "2e", 0, 0.5, 0.5], ["V", "1a", 0, 0, 0], ["Cl", "1b", 0, 0, 0.5], ["Cl", "4j", 0.2437, 0.2437, 0]], "relaxed_in": "r²SCAN+U+rVV10 (U = 1 eV on V)", "starting_structure": "a calculated one, made by putting other elements into a structure from the Materials Project or the Crystallography Open Database and relaxing it with the learned potential PET-OMat"}, "ground_state": {"method": "r²SCAN+U+rVV10", "program": "dft", "energy_above_hull_meV_per_atom": 30, "magnetic_order": "antiferromagnetic"}, "notes_on_the_results": {"notes": ["By Löwdin's projections, Cl1's p orbital along the axis of Vzz holds 1.71 electrons, and the two across it 1.88 each on average; Cl2's p orbital along the axis of Vzz holds 1.75 electrons, and the two across it 1.85 each on average. These counts move charge from anions to cations, so they compare only between sites with like neighbours, and to about 0.03 electron. In our tests an imbalance of under 0.2 electron followed the gradient poorly.", "The remaining notes are on the crystal's structure and ground state.", "The electrons with a U may settle in several states, and this is the lowest that a search found in this cell."]}, "run_times": {"this_property": ["r²SCAN+U+rVV10 single point with electric field gradients (16 atoms, 96 k-points, spin-polarised): 34 s on 16 vCPUs (Intel Xeon).", "r²SCAN+U+rVV10 single point (16 atoms, 96 k-points, spin-polarised): 22 s on 16 vCPUs (Intel Xeon).", "Together these used 15 vCPU-minutes."]}}